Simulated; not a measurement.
{"formula": "CsRb2Ge2Br7", "space_group": "C2/m", "property": "band gap", "method": {"name": "HSE06, without phonons or spin–orbit coupling, but for the values that name the coupling", "program": "dft", "known_error": "In our tests on 31 oxides and halides of Zn, Cd, Ga, In, Ge, Sn or Sb, HSE06's gap was nearly always narrower than the measured one, by 0.55 eV on average."}, "notes": ["Coordinates of k are in the reciprocal axes of the conventional cell."], "values": {"band_gap_eV": 1.6, "gap_type": "direct", "valence_top_at": "zone-boundary point k = (0, 1, 0)", "conduction_bottom_at": "zone-boundary point k = (0, 1, 0)", "least_direct_gap_eV": 1.6, "band_gap_with_spin_orbit_eV": 1.55}, "structure": {"cell": {"a": 7.79, "b": 7.73, "c": 14.481, "beta": 105.14}, "sites": [["Cs", "2a", 0, 0, 0], ["Rb", "4i", 0.1745, 0, 0.3609], ["Ge", "4i", 0.3883, 0, 0.7967], ["Br", "2b", 0, 0.5, 0], ["Br", "4i", 0.2995, 0, 0.6021], ["Br", "8j", 0.1625, 0.2448, 0.8022]], "relaxed_in": "r²SCAN+rVV10", "starting_structure": "a calculated one from the Alexandria database"}, "ground_state": {"method": "r²SCAN+rVV10", "program": "dft", "energy_above_hull_meV_per_atom": 15, "band_gap_eV": 1.25, "magnetic_order": "none"}, "notes_on_the_results": {"notes": ["The gap with spin–orbit coupling is HSE06's, less the 0.05 eV that the coupling takes from the gap in r²SCAN on this structure."]}, "run_times": {"this_property": ["HSE06 single point with band energies (12 atoms, 48 k-points, bands at 1 k-point): 38 s on 32 vCPUs (Intel Xeon).", "r²SCAN single point, 2 runs (12 atoms): 12 s (24 k-points) and 32 s (98 k-points) on 4 vCPUs (Intel Xeon).", "r²SCAN single point with band energies (12 atoms, 24 k-points, bands at 80 k-points): 21 s on 16 vCPUs (Intel Xeon).", "r²SCAN single point with band energies, 2 runs (12 atoms, 24 k-points): 33 s (bands at 22 k-points) and 40 s (bands at 30 k-points) on 4 vCPUs (Intel Xeon).", "r²SCAN+SOC single point with band energies (12 atoms, 24 k-points, with a search for the band edges over many further k-points): 29 s on 16 vCPUs (Intel Xeon).", "Together these used 41 vCPU-minutes.", "Of these, the runs added for a study of the band edges with spin–orbit coupling (methods run: r²SCAN, r²SCAN+SOC) used 21 vCPU-minutes.", "A calculation may also rest on runs that weren't added for it."]}}